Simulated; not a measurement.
{"formula": "La4YN4", "space_group": "C2/m", "property": "magnetic ground state among collinear orders", "method": {"name": "r²SCAN", "program": "dft", "known_error": "On metals with no moment on V to Ni or in an f shell in our tests, it told rightly whether a magnet has a net moment or is an antiferromagnet in 4 of 7, gave moments to 7 of 18 that have no magnetic order, and made weak magnets' moments several times too large. Its competing phases and elements may have used any of our builds. Put on one zero, their energies agreed within 0.13 meV per atom in nine of ten, but about one magnetic run in fifty ended in another state."}, "notes": ["The moments are spins alone, and a site's is that within a sphere whose radius is about 0.4 of its atom's shortest bond.", "A label such as La1 counts that element's sites, in the structure's order."], "caution": "Some of these results are doubtful; see the notes after them.", "structure": {"cell": {"a": 12.287, "b": 3.649, "c": 9.188, "beta": 120.5}, "sites": [["La", "4i", 0.207, 0, 0.8132], ["La", "4i", 0.3964, 0, 0.6225], ["Y", "2a", 0, 0, 0], ["N", "4i", 0.1889, 0, 0.2895], ["N", "4i", 0.4027, 0, 0.0874]], "relaxed_in": "r²SCAN", "starting_structure": "a calculated one from the Alexandria database"}, "values": {"magnetic_order": "antiferromagnetic", "kind_of_order_is_decided_in_this_method": true, "net_moment_μB_per_formula_unit": 0.0, "site_moments_μB": {"La1": [0.03, -0.03], "N1": [0.02, -0.02], "N2": [0.01, -0.01]}, "list_of_orders": [{"order": "the ground state's order (spins opposed in half of the La1–La1 pairs at 3.55 Å and all at 6.20 Å)", "energy_meV_per_magnetic_atom": -16.2}, {"order": "spins opposed in half of the La1–La1 pairs at 3.55 Å and none at 6.20 Å", "energy_meV_per_magnetic_atom": -13.0}, {"order": "parallel spins", "energy_meV_per_magnetic_atom": 0}]}, "ground_state": {"method": "r²SCAN", "program": "dft", "energy_above_hull_meV_per_atom": 39}, "notes_on_the_results": {"notes": ["By their coarse meshes of k-points, the list's energies can be several meV off.", "Spins are opposed in half of the La1–La1 pairs at 3.54 Å and in all at 3.65 Å. Each spin is spread over several atoms or lies between them. The spin density's absolute value adds up to 0.88 μB per formula unit, and the moments within atomic spheres, without their signs, to 0.12. The state that counts as parallel spins has a net moment of 1.07 μB per formula unit. DFT often gives a metal weak moments that the real one lacks, so this one's may not be real.", "This is the lowest state found from 17 collinear starts. The list's distances and energies, per magnetic atom, are from rougher runs with fewer k-points, on the structure relaxed from parallel spins. With the two compared states relaxed and with the full k-points, this state lies 14.9 meV per magnetic atom below parallel spins. Most of the moment lies outside the spheres of the atoms that count as magnetic, so these energies aren't couplings between those atoms' spins. The list leaves out the starts that lost their opposed spins, or that were compared only on other k-points, and some higher states. The atoms that count as magnetic here are half of the La."]}}